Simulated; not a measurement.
{"formula": "Ba2Y3Te6", "space_group": "C2/m", "property": "orbital make-up of the electronic states", "method": {"name": "r²SCAN+rVV10, with Löwdin's projections of the states", "program": "our DFT code", "known_error": "In our tests on 61 crystals, our DFT code and VASP agreed within 0.05 eV on a centre and 1 point on a share nine times in ten, but another choice of orbitals often changes a share by 10 to 60% of itself, and typically moves a centre by 0.1 eV, or by 0.3 for an early metal's d and 0.7 for a metal's p."}, "notes": ["Our DFT code projects the states on free atoms' orbitals, made orthogonal by Löwdin's method, and our own script averages over energy, so counts and shares are approximate.", "A shell's centre is the mean energy of the middle 80% of its filled states, over all its element's atoms, and its marks are the means around their 10% and 90% points. Its count includes its share of the bonds, so a formally empty shell has one too.", "Energies are from the Fermi level, and states are counted down to −17 eV. A shell may have gaps between its marks, so its centre is a mean and needn't be a level. Weight in a distant band can pull a mark far out, and the centre too.", "Densities of states are of both spins, and are converged to about 5%, except beside narrow peaks and in dips. Those at the Fermi level are averaged over about 0.1 eV, so beside a steep edge they take in its tail.", "The rest of the states lies in shells that aren't named, such as most elements' outer s, or in no orbital, as between the atoms. Most metals' empty p shells aren't projected on, so their neighbours' counts and shares take in part of that weight.", "The empty d shell of Ba is projected on for the shares, and not for the counts.", "The d shells of Ba and Y are wide enough to take in part of the neighbours' states, so their weight in the filled states and at the Fermi level can be too high.", "These states are calculated without spin–orbit coupling, which would split Ba 5p and Te 5p."], "values": {"filled_shells": {"Ba 5p": {"electrons_per_atom": 6.0, "centre_eV": -14.77, "lower_mark_eV": -14.9, "upper_mark_eV": -14.0}, "Y 4d": {"electrons_per_atom": 1.9, "centre_eV": null, "lower_mark_eV": null, "upper_mark_eV": -1.2}, "Te 5s": {"electrons_per_atom": 1.7, "centre_eV": -11.92, "lower_mark_eV": -12.5, "upper_mark_eV": -11.6}, "Te 5p": {"electrons_per_atom": 4.9, "centre_eV": -3.57, "lower_mark_eV": -4.7, "upper_mark_eV": -2.6}}, "states_at_the_fermi_level_per_eV_per_atom": 0.3, "mean_states_per_eV_per_atom_in_ranges_from_the_fermi_level": {"−1.5 to 0 eV": 0.061, "−0.3 to 0 eV": 0.23, "0 to 0.3 eV": 0.41, "0 to 1.5 eV": 0.6}, "shares_at_the_fermi_level_percent": {"Y 4d": 62, "Ba 5d": 24, "Te 5p": 7, "the rest": 6}, "states_at_the_fermi_level_per_eV_per_atom_of_its_element": {"Ba 5d": 0.4, "Y 4d": 0.69, "Te 5s": 0.002, "Te 5p": 0.041}}, "structure": {"cell": {"a": 7.699, "b": 13.348, "c": 8.347, "beta": 108.01}, "sites": [["Ba", "4g", 0, 0.166, 0], ["Y", "2c", 0, 0, 0.5], ["Y", "4h", 0, 0.3317, 0.5], ["Te", "4i", 0.2659, 0, 0.2823], ["Te", "8j", 0.243, 0.1638, 0.7192]], "relaxed_in": "r²SCAN+rVV10", "starting_structure": "a calculated one from the Alexandria database"}, "ground_state": {"method": "r²SCAN+rVV10", "program": "our DFT code", "energy_above_hull_meV_per_atom": 28, "magnetic_order": "none"}, "notes_on_the_results": {"notes": ["Part of Y 4d lies far down, among the s bands, which pull its lower mark down to −9.8 eV, and can pull its centre too, which comes out at −3.90 eV, so neither is given as a value.", "Within 1.5 eV of the Fermi level the density of states, per eV and atom and averaged over about 0.1 eV, is highest (0.78) at the upper end of that range. Unaveraged, it is under 0.002, as in a gap or a very light band, from about −1.84 to −0.54 eV."]}, "run_times": {"this_property": ["Our DFT code, r²SCAN+rVV10 single point with density of states, 2 runs (11 atoms, 180 k-points, 900-point k-mesh for the density of states): 66 to 74 s each on 16 vCPUs (AMD EPYC).", "Of these, the runs added for the analysis of the shells (methods run: r²SCAN+rVV10) used 18 vCPU-minutes.", "Of these, the runs added for the analysis of the Fermi level (methods run: r²SCAN+rVV10) used 20 vCPU-minutes.", "A calculation may also rest on runs that weren't added for it."]}}